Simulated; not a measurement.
{"formula": "La5Rh2Sn", "space_group": "I4/mcm", "property": "magnetic ground state among collinear orders", "method": {"name": "r²SCAN", "program": "dft", "known_error": "On metals with no moment on V to Ni or in an f shell in our tests, it told rightly whether a magnet has a net moment or is an antiferromagnet in 4 of 7, gave moments to 7 of 18 that have no magnetic order, and made weak magnets' moments several times too large. Its competing phases and elements may have used any of our builds. Put on one zero, their energies agreed within 0.13 meV per atom in nine of ten, but about one magnetic run in fifty ended in another state."}, "notes": ["The moments are spins alone, and a site's is that within a sphere whose radius is about 0.4 of its atom's shortest bond.", "A label such as La2 counts that element's sites, in the structure's order.", "The values with spin–orbit coupling rest on a further run, with no atom moved and the spins started along c. All the others leave it out."], "caution": "Some of these results are doubtful; see the notes after them.", "values": {"magnetic_order": "ferromagnetic", "kind_of_order_is_decided_in_this_method": true, "net_moment_μB_per_formula_unit": 0.91, "magnetisation_T": 0.045, "site_moments_μB": {"La2": 0.06}, "spin_polarisation_at_fermi_level_percent": -16, "with_spin_orbit": {"net_spin_moment_μB_per_formula_unit": 0.72}, "without_it_on_the_same_k_points": {"net_spin_moment_μB_per_formula_unit": 0.72}, "list_of_orders": [{"order": "parallel spins", "energy_meV_per_magnetic_atom": 0}, {"order": "no moments", "energy_meV_per_magnetic_atom": 4.8}]}, "structure": {"cell": {"a": 8.135, "c": 14.093}, "sites": [["La", "4c", 0, 0, 0], ["La", "16l", 0.1603, 0.6603, 0.1345], ["Rh", "8h", 0.3584, 0.8584, 0], ["Sn", "4a", 0, 0, 0.25]], "relaxed_in": "r²SCAN", "starting_structure": "a calculated one from the Alexandria database"}, "ground_state": {"method": "r²SCAN", "program": "dft", "energy_above_hull_meV_per_atom": 22}, "notes_on_the_results": {"notes": ["By their coarse meshes of k-points, the list's energies can be several meV off.", "The polarisation is averaged over about 0.1 eV, and is negative since it favours the minority spin.", "DFT often gives a metal weak moments that the real one lacks, so this one's may not be real.", "This is the lowest state found from eight collinear starts. The list's distances and energies, per magnetic atom, are from rougher runs with fewer k-points, on the structure relaxed from parallel spins. With the full k-points, and relaxed only where that promised a gain, the best other state lies 5.1 meV per magnetic atom higher. Most of the moment lies outside the spheres of the atoms that count as magnetic, so these energies aren't couplings between those atoms' spins. The atoms that count as magnetic here are 4/5 of the La."]}}